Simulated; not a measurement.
{"formula": "Ti5Ir3", "space_group": "P6_3/mcm", "property": "magnetic ground state among collinear orders", "method": {"name": "r²SCAN", "program": "dft", "known_error": "On metals with no moment on V to Ni or in an f shell in our tests, it told rightly whether a magnet has a net moment or is an antiferromagnet in 4 of 7, gave moments to 7 of 18 that have no magnetic order, and made weak magnets' moments several times too large. Its competing phases and elements may have used any of our builds. Put on one zero, their energies agreed within 0.13 meV per atom in nine of ten, but about one magnetic run in fifty ended in another state."}, "notes": ["The moments are spins alone, and a site's is that within a sphere whose radius is about 0.4 of its atom's shortest bond.", "A label such as Ti1 counts that element's sites, in the structure's order.", "The values with spin–orbit coupling rest on a further run, with no atom moved and the spins started along c. All the others leave it out."], "caution": "Some of these results are doubtful; see the notes after them.", "values": {"magnetic_order": "ferromagnetic", "kind_of_order_is_decided_in_this_method": false, "net_moment_μB_per_formula_unit": 0.58, "magnetisation_T": 0.054, "site_moments_μB": {"Ti1": 0.14, "Ti2": 0.06}, "spin_polarisation_at_fermi_level_percent": -4, "with_spin_orbit": {"sizes_of_spin_moments_μB": {"Ti": {"from": 0.07, "to": 0.21}}, "net_spin_moment_μB_per_formula_unit": 0.81}, "without_it_on_the_same_k_points": {"sizes_of_spin_moments_μB": {"Ti": {"from": 0.07, "to": 0.22}}, "net_spin_moment_μB_per_formula_unit": 0.84}}, "structure": {"cell": {"a": 7.581, "c": 5.087}, "sites": [["Ti", "4d", "1/3", "2/3", 0], ["Ti", "6g", 0.2374, 0, 0.25], ["Ir", "6g", 0.6011, 0, 0.25]], "relaxed_in": "r²SCAN", "starting_structure": "a guess, made by putting other elements into another crystal's structure, and relaxing or resizing it with learned potentials"}, "ground_state": {"method": "r²SCAN", "program": "dft", "energy_above_hull_meV_per_atom": 56}, "notes_on_the_results": {"notes": ["The polarisation is averaged over about 0.1 eV, and is negative since it favours the minority spin.", "Another structure of this formula, one from Alexandria in space group P4/mmm, lies 39 meV per atom below the crystal.", "The magnetic order is undecided, since the lowest states are too close to rank with confidence. One of them has no moments, and the values are for another. DFT often gives a metal weak moments that the real one lacks, so this one's may not be real.", "This is the lowest state found from eight collinear starts. With the two compared states relaxed and with the full k-points, the best other state, which has no moments, lies 1.3 meV per magnetic atom higher. The atoms that count as magnetic here are 2/5 of the Ti.", "Its states at the Fermi level have no value with spin–orbit coupling, since the ground state and the further runs with it and without it don't all have the same net moment, which may or may not be the coupling's doing."]}}